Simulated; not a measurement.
{"title": "The resistivity that dilute Nb adds to Al3Sc", "method": "Plane-wave PAW DFT in our DFT code, at 570 eV with a Fermi–Dirac smearing of 0.1 eV. In a small cell of 64 sites, r²SCAN relaxed each defect from one or more shaken starts with no symmetry, and the lowest end was searched for lower electronic and magnetic states in each functional but LAK, which is run without spin, and only where r²SCAN finds no moment. A moment that gains under 0.01 eV is dropped. That form, and up to two within 0.2 eV of it, were then relaxed with their symmetry held in a large cell of 216 sites at the crystal's own lattice, which chose between them. The resistivity is that of a lone defect in the infinite metal, to all orders in the large cell's self-consistent potential (on 4×4×4 k-points), and is averaged over its equivalent sites and orientations. One at.% is one defect for each 100 of the crystal's atoms. PBEsol, RPBE and LAK take the same structure, scaled to their own volume of the crystal. It's the cold, dilute limit, with no phonons, clusters or Kondo effect, and with no spin–orbit coupling unless that is named.", "our tests": "In our r²SCAN tests on about ten symmetric defects in six good metals, a denser mesh or a smearing of 0.04 eV changed the resistivity by at most 2%, and a cell of half the size by at most 4% (or 5% for one very weak scatterer). On 28 impurities' places, about twice as many fresh starts of the same kinds found nothing lower by more than about 0.01 eV, but other kinds of start often did. The functionals' spread is no bound on the error. Where H, B, C, N, O, F, P, S, Cl or Ar stands for a host atom, it was also searched from farther off that site. That found a lower form or pair at about one site in five, as their records say. Other guests had that search only in a few roomy hosts. About 600 of the searched sites also had a wider search in VASP, which led to a still lower form or pair at about 4% of them, so some of the rest probably have one too.", "lab check": "This method passed its lab check on elemental metals. The main method differed from the measured residual resistivities of 67 solutes and vacancies, in 12 elemental metals, by 30% on average, where our limit for passing is 35%. The 6 vacancies were off by a factor of 1.6 on average (5 too high), and the 12 solutes in cobalt by a factor of 1.6 on average (11 too low). The worst was a magnetic solute, too low by a factor of 4.9 in r²SCAN, but within a quarter in three other functionals. The main method differed from 6 less certain values, among them Ru's only two, by a factor of 2.3 on average. We found no measurement for Rh, Ir or a compound.", "host": {"formula": "Al3Sc", "structure": "L12", "space group": "Pm-3m (221)", "a, b and c in r²SCAN, Å": [4.087, 4.087, 4.087]}, "defects": [{"defect": "Nb on the Sc site", "the added resistivity in the dilute limit, in µΩ·cm per at.%, as a mean over directions": {"r²SCAN": 6.67, "PBEsol": 6.4, "RPBE": 6.68, "LAK": 6.76}, "the methods' range, as % of their mean": 5, "that resistivity from the small cell, in r²SCAN": {"relaxed": 6.65, "with the host's atoms left on their sites": 6.08}, "the relaxed defect, in r²SCAN": {"nearest atoms' distances from it, Å (and those of their sites in the perfect crystal)": ["12 Al at 2.87 (2.89)"], "largest move of a host atom, Å": 0.02, "swelling of the crystal at a fixed number of sites, Å³, from the stress": -7.1, "Bader charge, e": -0.17, "host atoms' median Bader charges, e": {"Sc": 1.26, "Al": -0.42}}, "search": {"starts": 1}}, {"defect": "Nb on the Al site", "the added resistivity in the dilute limit, in µΩ·cm per at.%, as a mean over directions": {"r²SCAN": 26.3, "PBEsol": 27.0, "RPBE": 26.2, "LAK": 25.5}, "the methods' range, as % of their mean": 6, "that resistivity from the small cell, in r²SCAN": {"relaxed": 26.5, "with the host's atoms left on their sites": 29.1}, "the relaxed defect, in r²SCAN": {"nearest atoms' distances from it, Å (and those of their sites in the perfect crystal)": ["8 Al at 2.83 (2.89)", "4 Sc at 2.95 (2.89)"], "largest move of a host atom, Å": 0.06, "swelling of the crystal at a fixed number of sites, Å³, from the stress": 7.7, "Bader charge, e": -0.39, "host atoms' median Bader charges, e": {"Sc": 1.26, "Al": -0.42}}, "search": {"starts": 1}}], "where it sits": {"about": "Each place's energy over the lowest one's, in eV, with any host atom that it replaces returned to the crystal. Vibrations are left out, and this doesn't say how much dissolves. The energies depend on the host's chemical potentials, and are given at the two outer bounds, where one of its own point defects costs nothing. A compound that forms a second phase first can stop an eV or more short of either. A functional is left out if those defects lack it, or if in it they would form by themselves. A place that is lowest at both bounds is lowest at any composition, and otherwise these don't settle it.", "at the bound that is rich in Al": {"on the Sc site": {"r²SCAN": 0.0, "PBEsol": 0.0, "RPBE": 0.0}, "on the Al site": {"r²SCAN": 2.92, "PBEsol": 2.82, "RPBE": 2.41}}, "at the bound that is rich in Sc": {"on the Sc site": {"r²SCAN": 0.54, "PBEsol": 0.56, "RPBE": 0.56}, "on the Al site": {"r²SCAN": 0.0, "PBEsol": 0.0, "RPBE": 0.0}}, "halfway between those": {"on the Sc site": {"r²SCAN": 0.0, "PBEsol": 0.0, "RPBE": 0.0}, "on the Al site": {"r²SCAN": 1.19, "PBEsol": 1.13, "RPBE": 0.93}}}, "series": ["The resistivity of Nb in place of an atom in conductors for wiring", "The resistivity of foreign atoms on the Sc site of Al3Sc", "The resistivity of foreign atoms on the Al site of Al3Sc"], "structures, in r²SCAN": {"crystal": {"primitive vectors, Å": [[4.0871, 0.0, 0.0], [0.0, 4.0871, 0.0], [0.0, 0.0, 4.0871]], "atoms, Å": ["Sc 0 0 0", "Al 0 2.0435 2.0435", "Al 2.0435 0 2.0435", "Al 2.0435 2.0435 0"], "supercell, in primitive vectors": [[3, 0, 3], [0, 3, 3], [-3, 0, 3]]}, "Nb on the Sc site": {"place in the crystal, Å": [0.0, 0.0, 0.0], "nearest atoms, from there": ["Nb 0 0 0", "Al -2.026 -2.026 0", "Al 0 2.026 2.026", "Al 2.026 0 2.026", "Al 2.026 2.026 0", "Al 0 2.026 -2.026", "Al 2.026 0 -2.026", "Al 0 -2.026 -2.026", "Al 0 -2.026 2.026", "Al 2.026 -2.026 0", "Al -2.026 0 -2.026", "Al -2.026 0 2.026", "Al -2.026 2.026 0", "Sc 4.084 0 0", "Sc 0 0 4.084", "Sc 0 0 -4.084", "Sc 0 4.084 0", "Sc 0 -4.084 0", "Sc -4.084 0 0"]}, "Nb on the Al site": {"place in the crystal, Å": [0.0, 2.044, 2.044], "nearest atoms, from there": ["Nb 0 0 0", "Al -2.019 0 1.983", "Al 2.019 -1.983 0", "Al 2.019 0 -1.983", "Al 2.019 0 1.983", "Al 2.019 1.983 0", "Al -2.019 -1.983 0", "Al -2.019 0 -1.983", "Al -2.019 1.983 0", "Sc 0 -2.084 -2.084", "Sc 0 -2.084 2.084", "Sc 0 2.084 2.084", "Sc 0 2.084 -2.084", "Al 0 0 4.08", "Al 0 0 -4.08", "Al 0 4.08 0", "Al 0 -4.08 0", "Al 4.096 0 0", "Al -4.096 0 0"]}}, "run_times": ["r²SCAN relaxation of the perfect crystal in our DFT code (4 atoms): 6 s on 8 vCPUs (AMD EPYC).", "r²SCAN relaxations from several starts, without symmetry, in our DFT code, 2 runs (64 atoms): 253 to 586 s each on 16 vCPUs (AMD EPYC 9755, AMD EPYC 9R45).", "r²SCAN search for lower electronic states in our DFT code, 2 runs (64 atoms): 131 to 390 s each on 16 vCPUs (AMD EPYC, Intel Xeon Platinum 8488C).", "PBEsol stresses of the perfect crystal, for its volume, in our DFT code (4 atoms): 9 s on 8 vCPUs (AMD EPYC).", "PBEsol search for lower electronic states in our DFT code, 2 runs (64 atoms): 64 to 82 s each on 16 vCPUs (AMD EPYC, Intel Xeon).", "RPBE stresses of the perfect crystal, for its volume, in our DFT code (4 atoms): 8 s on 8 vCPUs (AMD EPYC).", "RPBE search for lower electronic states in our DFT code, 2 runs (64 atoms): 68 to 165 s each on 16 vCPUs (AMD EPYC 9755, Intel Xeon 6975P-C).", "r²SCAN relaxation in our DFT code, 2 runs (216 atoms): 77 to 131 s each on 16 vCPUs (AMD EPYC 9755, AMD EPYC 9R45).", "r²SCAN residual resistivity in our DFT code, 6 runs (64 to 216 atoms): 24 to 381 s each on 16 vCPUs (AMD EPYC, AMD EPYC 9R45, Intel Xeon, Intel Xeon 6975P-C).", "PBEsol residual resistivity in our DFT code, 2 runs (216 atoms): 137 to 336 s each on 16 vCPUs (AMD EPYC 9R45, Intel Xeon).", "RPBE residual resistivity in our DFT code, 2 runs (216 atoms): 204 to 564 s each on 16 vCPUs (AMD EPYC, Intel Xeon).", "LAK stresses of the perfect crystal, for its volume, in our DFT code (4 atoms): 9 s on 8 vCPUs (AMD EPYC).", "LAK residual resistivity in our DFT code, 2 runs (216 atoms): 451 to 1,332 s each on 16 vCPUs (Intel Xeon).", "r²SCAN single point on the perfect supercell in our DFT code, 2 runs (64 to 216 atoms): 6 to 18 s each on 16 vCPUs (AMD EPYC).", "PBEsol single point on the perfect supercell in our DFT code (216 atoms): 18 s on 16 vCPUs (AMD EPYC).", "RPBE single point on the perfect supercell in our DFT code (216 atoms): 18 s on 16 vCPUs (AMD EPYC).", "r²SCAN stresses of the perfect crystal, for its volume, in our DFT code (4 atoms): 10 s on 8 vCPUs (AMD EPYC)."]}